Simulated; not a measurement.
{"formula": "C26H16N2S2", "space_group": "P-1", "property": "relaxed structure and formation energy", "method": {"name": "r²SCAN+rVV10", "program": "dft", "known_error": "On molecular and organic crystals with hydrogen in our tests, none with a Hubbard U, it put 14 formation energies 0.1 eV per atom below their measured enthalpies, and made volumes 5% too small, on average. Its competing phases and elements may have used any of our builds. Put on one zero, their energies agreed within 0.13 meV per atom in nine of ten, but about one magnetic run in fifty ended in another state."}, "notes": ["The hull is built from a list of measured and predicted phases of these elements, in the same method. Most of those were relaxed by a learned potential and then loosely by DFT, which in a few left the potential's cell as it was.", "The formation energy leaves out zero-point energy, which matters with so much hydrogen.", "The cohesive energy is relative to free atoms, and not to free molecules.", "An organic compound can lie far above the hull and still keep, since its bonds change only over high barriers.", "The groups are judged by their atoms' distances, and leave out bonds to metals.", "A label such as C1 counts that element's sites, in the structure's order.", "The formation energy is relative to graphite, H₂ molecules, N₂ molecules and orthorhombic S₈.", "Our list of phases has no other structure of this formula, so none was compared."], "caution": "Some of these results are doubtful; see the notes after them.", "values": {"formation_energy_eV_per_atom": 0.053, "energy_above_hull_meV_per_atom": 201, "cohesive_energy_eV_per_atom": 5.46, "band_gap_eV": 1.69, "gap_is_direct": false, "least_direct_gap_eV": 1.7, "density_g_per_cm3": 1.55, "volume_Å3_per_atom": 9.81, "magnetic_order": "none", "covalent_groups_of_non_metals_per_formula_unit": {"C26H16N2S2": 1}, "dimensions_of_bonding": 0, "is_polar": false, "nearest_neighbours_Å": {"C–H": 1.08, "C–N": 1.31, "C–C": 1.37, "C–S": 1.73}, "neighbours": {"C1 and C5": "2 C at 1.38 to 1.45 Å (128 to 129° apart) and 1 S at 1.73 Å", "C2, C6, C8, C9, C11, C12 and C13": "1 H at 1.08 to 1.09 Å and 2 C at 1.37 to 1.41 Å (C–C–C 113 to 121°)", "C3": "1 N at 1.36 Å and 2 C at 1.41 and 1.43 Å", "C4 and C7": "3 C at 1.38 to 1.45 Å", "C10": "1 H at 1.09 Å, 1 N at 1.31 Å and 1 C at 1.43 Å (N–C–C 125°)", "H1, H2, H3, H4, H5, H6, H7 and H8": "1 C at 1.08 to 1.09 Å", "N": "2 C at 1.31 and 1.36 Å (118° apart)", "S": "2 C at 1.73 Å (93° apart)"}, "lowest_mixture_of_other_formulas": [{"formula": "C", "share_of_atoms": 0.522}, {"formula": "CH4", "space_group": "I-43m", "share_of_atoms": 0.217, "formation_energy_eV_per_atom": -0.258, "structure_is_from": "the Materials Project"}, {"formula": "(NH4)2S", "space_group": "Fm-3m", "share_of_atoms": 0.179, "formation_energy_eV_per_atom": -0.377, "structure_is_from": "OQMD"}, {"formula": "(NH4)2S5", "space_group": "P2_1/c", "share_of_atoms": 0.082, "formation_energy_eV_per_atom": -0.3, "structure_is_from": "the Materials Project"}], "energy_above_that_mixture_meV_per_atom": 201}, "measured": ["Measured at an unlisted temperature: a = 6.193 Å, b = 8.261 Å, c = 9.961 Å, α = 85.30°, β = 75.53° and γ = 76.10° (Yue et al., Crystal Growth & Design, 2008; COD 4503461). The relaxed volume is 5.8% smaller. In the measured cell, the relaxed fractional coordinates put every atom but H within 0.06 Å of its measured place, and every H within 0.22 Å. A measured place of H is often rough, above all where it was found with X-rays, which hardly see H and put it too near the atom that it is bonded to.", "Measured: volume 10.41 Å³/atom (293 K, diffraction)."], "structure": {"cell": {"a": 6.081, "b": 7.96, "c": 9.909, "alpha": 84.4, "beta": 75.17, "gamma": 76.93}, "sites": [["C", "2i", 0.0471, 0.0116, 0.0568], ["C", "2i", 0.0537, 0.3799, 0.7885], ["C", "2i", 0.0634, 0.3143, 0.6596], ["C", "2i", 0.0787, 0.1818, 0.4081], ["C", "2i", 0.1064, 0.1038, 0.2774], ["C", "2i", 0.1296, 0.7233, 0.5185], ["C", "2i", 0.1419, 0.6526, 0.3916], ["C", "2i", 0.1507, 0.5236, 0.1369], ["C", "2i", 0.262, 0.9368, 0.0817], ["C", "2i", 0.274, 0.1604, 0.4676], ["C", "2i", 0.2955, 0.9883, 0.2051], ["C", "2i", 0.3495, 0.5539, 0.3121], ["C", "2i", 0.3533, 0.4906, 0.1873], ["H", "2i", 0.1574, 0.4721, 0.0383], ["H", "2i", 0.2113, 0.351, 0.8262], ["H", "2i", 0.2875, 0.7051, 0.555], ["H", "2i", 0.3908, 0.8461, 0.0125], ["H", "2i", 0.4411, 0.0882, 0.4113], ["H", "2i", 0.4509, 0.938, 0.2429], ["H", "2i", 0.5054, 0.5321, 0.351], ["H", "2i", 0.5132, 0.4149, 0.1269], ["N", "2i", 0.269, 0.2205, 0.587], ["S", "2i", 0.1139, 0.8521, 0.8106]], "relaxed_in": "r²SCAN+rVV10", "before_relaxation": {"source": "a measured one from the Crystallography Open Database", "space_group": "P-1", "cell": {"a": 6.193, "b": 8.261, "c": 9.961, "alpha": 85.3, "beta": 75.53, "gamma": 76.1}, "sites": [["C", "2i", 0.0483, 0.0109, 0.0573], ["C", "2i", 0.0511, 0.3808, 0.7851], ["C", "2i", 0.0614, 0.3137, 0.6569], ["C", "2i", 0.079, 0.18, 0.408], ["C", "2i", 0.1077, 0.1011, 0.276], ["C", "2i", 0.1248, 0.7265, 0.5206], ["C", "2i", 0.1383, 0.6552, 0.3938], ["C", "2i", 0.1494, 0.5229, 0.1425], ["C", "2i", 0.2567, 0.9377, 0.0816], ["C", "2i", 0.2698, 0.1591, 0.4673], ["C", "2i", 0.2912, 0.9882, 0.2049], ["C", "2i", 0.3436, 0.5561, 0.3155], ["C", "2i", 0.3475, 0.4913, 0.1926], ["H", "2i", 0.1541, 0.4779, 0.0589], ["H", "2i", 0.1812, 0.3593, 0.8202], ["H", "2i", 0.2546, 0.7098, 0.5555], ["H", "2i", 0.3666, 0.8612, 0.0223], ["H", "2i", 0.4093, 0.0972, 0.4181], ["H", "2i", 0.4256, 0.9485, 0.2347], ["H", "2i", 0.4765, 0.5349, 0.3477], ["H", "2i", 0.4829, 0.4258, 0.1421], ["N", "2i", 0.2662, 0.2195, 0.5857], ["S", "2i", 0.1101, 0.8546, 0.811]]}}, "notes_on_the_results": {"notes": ["DFT reaches this structure both by itself and after a learned potential has taken the relaxation's first steps. No distortion of lower symmetry was looked for, except any that an order of spins or orbitals brings, so the crystal may be unstable against one.", "Its volume ends 6% smaller than in the measured structure from which it began. The calculation leaves out thermal and zero-point expansion.", "The strongest bonds, judged by their lengths, form separate C₂₆H₁₆N₂S₂ groups, and the shortest contact between those is H–H at 2.18 Å. Between atoms other than H it is C–C at 3.26 Å.", "No moments survive from a start with parallel spins.", "The band gap is indirect, from a point near k = (0.31, 0.31, −0.24) to the zone-boundary point k = (0.5, 0, 0). The least direct gap lies at the zone-boundary point k = (0.5, 0, 0). Here k is in the reciprocal axes of the conventional cell.", "In our tests on crystals of molecules, so narrow a gap in r²SCAN+rVV10 was typically 25 to 40% narrower than HSE06's, which may itself be too narrow."]}, "run_times": {"relaxation_and_ground_state": ["The learned potential PET-MAD, first guess at the structure, which DFT may not use (46 atoms): 39 s on 4 vCPUs (AMD EPYC).", "r²SCAN+rVV10 single point, 2 runs (46 atoms, spin-polarised): 10 s (18 k-points) and 10 s (24 k-points) on 16 vCPUs (AMD EPYC).", "r²SCAN+rVV10 relaxation, 5 runs (46 atoms): from 12 s (24 k-points, 2 steps) to 27 s (18 k-points, 13 steps) on 16 vCPUs (AMD EPYC), summing to 96 s.", "r²SCAN+rVV10 single point with band energies, 3 runs (46 atoms, 24 k-points): from 9 s (bands at 118 k-points) to 21 s (bands at 104 k-points) on 16 vCPUs (AMD EPYC), summing to 42 s.", "Together these used 45 vCPU-minutes."]}}